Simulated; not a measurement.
{"step": "Co(CH3C(O)CHC(CH2)O)(acac)* → Co(acac)* + CH3C(O)CHC(CH2)O*", "abbreviations": {"acac": "acetylacetonate, C5H7O2"}, "face": "CoAl(110)", "about": "Part of a network of reactions for the thermal atomic layer deposition of CoAl on itself. The slab was cut from the crystal at rev-vdW-DF2's lattice (a = 2.839 Å), and is 6.2 Å thick, with its lowest 50% of atoms held and Al and Co outermost. It's the face that NiAl and RhAl have lowest in rev-vdW-DF2, and its surface energy is 5% above that of CoAl's own lowest, (210), at the middle of the film's range of chemical potentials. In rev-vdW-DF2's tests of this slab with Cl, CO and an adatom, a finer k-mesh than the energies' moved an energy of adsorption by up to 0.02 eV (0.8%), a wider cell (where the site was the same) by 0.006 eV (0.3%), and more held layers by 0.04 eV (1.9%), where the percentages are of those energies' mean size. The clean slab has no moment in rev-vdW-DF2, but r²SCAN+rVV10 has a magnetic state that is 41 meV an atom lower, which isn't used.", "method": "Plane-wave PAW DFT in our DFT code. rev-vdW-DF2 made the structures and vibrations, from starts that learned potentials proposed, and r²SCAN+rVV10, optB88-vdW and RPBE are single points on those structures. optB88-vdW is close kin to rev-vdW-DF2, so their agreement shows little, and RPBE has no dispersion, so it binds large fragments too weakly. A star marks what is adsorbed. Each fragment is alone in its cell on a clean face, where a film that grows is crowded and rough. Energies are electronic, with no zero-point energy unless they say so. The slab is Al56Co56, with its lowest 56 atoms held, in a cell of 1.60 nm² by 25 Å, with a dipole correction. Its k-mesh is 2×2 shifted for structures and 2×2 shifted for energies, which are extrapolated from a Gaussian smearing of 0.2 eV. Each energy had a search for lower electronic states. rev-vdW-DF2's also tested for a magnet, and the other methods have spin only where it found one. Wavenumbers are with the slab held still, so by the reduced mass the stretch of a bond to one of its atoms is too low, by up to about half where that atom is much the lighter. Reactants and products are each at their lowest found, and apart, from runs that aren't among those timed here. Atoms count as bonded within 1.22 times the sum of their covalent radii plus 0.1 Å, and hollows of different stacking aren't told apart.", "search": "The learned potential PET-MAD began 32 scans, and refined the lowest, which it also tried at 24 other places. Another learned potential climbed from 32 copies of the lowest tops. A second search began from a low pose of Co(CH3C(O)CHC(CH2)O)(acac)* that DFT had relaxed. DFT tried 3 of the lowest paths, and a lower one may exist. Moves between sites and conformers are taken to be faster than the step. One calculator jumped between all these structures, which is the likely cause of any warning on its trajectory's energy.", "known_errors": ["Against 15 barriers of small molecules on Ru, Rh, Ir and NiAl, derived from measurements (three are those of functionals that match molecular beams, one of them RPBE), the mean absolute error was 0.41 eV (46% of the mean size) in rev-vdW-DF2, 0.50 (55%) in r²SCAN+rVV10, 0.35 (39%) in optB88-vdW and 0.16 (18%) in RPBE. On average rev-vdW-DF2 put the 7 from the gas 0.56 eV (77%) too low, the 5 splittings on the surface 0.29 eV (31%) too low and the 3 recombinations 0.28 eV (22%) too high. In rev-vdW-DF2, 29 differences between them of over 0.2 eV (0.87 on average) were 58% off, and 86% had the right sign. So rev-vdW-DF2 missed our pass mark (0.2 eV and 25%, with differences under 50% off and 85% right in sign). RPBE met it. Trends between faces are barely tested. No measured case had a halogen, a precursor or a large ligand, or was on Mo or a silicide.", "In all 26 whole reactions that were checked against tabulated enthalpies (of metal halides, carbonyls and RuO₄), all four methods put the way from the gaseous precursor to the film too far uphill, by a mean 1.6 to 1.9 eV a molecule (47% to 57% of the mean size). Their spread doesn't show this error, and how it's shared among the steps is unknown.", "A random 162 steps were searched again on PET-MAD alone, about three times as hard and from another seed. In rev-vdW-DF2 its top was over 0.1 eV lower (about 14% of a typical barrier) in 24, and that much higher in 11. Only 10 of the lower ones were converged saddles that lead to the products, and those were at most 0.5 eV lower.", "As a test of the program alone, VASP made r²SCAN+rVV10 single points on the same structures for 1099 steps of smaller fragments without spin. Its barriers differed from our DFT code's by a mean 0.004 eV (0.6% of their mean size), and by at most 0.03."], "outcome": "The top is a saddle that was converged on DFT's forces, with a negative curvature along its mode. DFT relaxations from its two sides gave the structures before and after it. Those could stop at 0.05 eV/Å, so either may be a shelf and no true minimum. It's the highest point of a path of several stages, not all of which DFT followed. The reactants are still whole on both sides of this saddle, so it only changes how they're bound. ", "top_above_the_reactants_eV": {"rev-vdW-DF2": 0.68, "optB88-vdW": 0.66, "RPBE": 0.25}, "reaction_energy_eV": {"rev-vdW-DF2": -0.45, "optB88-vdW": -0.27, "RPBE": -0.25, "signs": "agree"}, "rates": {"about": "By transition-state theory, at kT/h over the highest in free energy of the top and the two sides, with no tunnelling, diffusion or count of equivalent paths. Where two fragments meet, a constant is per site, and is to be multiplied by both coverages. The adsorbate's atoms vibrate harmonically on a rigid slab, with imaginary modes and those under 50 cm⁻¹ raised to that, which understates the entropy of what is loosely bound.", "°C": [200, 300, 400], "forward": {"rev-vdW-DF2_zero_point_change_to_the_top_eV": -0.04, "rev-vdW-DF2_prefactor_over_the_top_at_300_°C_per_s": "1.3e+13", "log10_rate_constant_per_s": {"rev-vdW-DF2": [6.3, 7.6, 8.4], "r²SCAN+rVV10": [1.8, 3.9, 5.3], "optB88-vdW": [6.5, 7.7, 8.5], "RPBE": [10.8, 11.3, 11.6], "range": [9.0, 7.4, 6.3], "range_without_RPBE": [4.7, 3.8, 3.2]}}, "backward": {"rev-vdW-DF2_zero_point_change_to_the_top_eV": 0.04, "rev-vdW-DF2_prefactor_over_the_top_at_300_°C_per_s": "6.1e+13", "log10_rate_constant_per_s": {"rev-vdW-DF2": [1.3, 3.5, 5.1], "r²SCAN+rVV10": [0.5, 2.9, 4.5], "optB88-vdW": [3.4, 5.3, 6.5], "RPBE": [8.0, 9.0, 9.8], "range": [7.5, 6.1, 5.3], "range_without_RPBE": [2.9, 2.4, 2.0]}}}, "in_rev-vdW-DF2": {"apart": {"Co(CH3C(O)CHC(CH2)O)(acac)*": "Co to 2 Al and 1 Co; C to 1 Co (×2); C to 1 Al and 1 Co (×2); O to 1 Al (×2)", "Co(acac)*": "Co to 2 Al and 2 Co; C to 1 Co (×2); O to 2 Al and 1 Co", "CH3C(O)CHC(CH2)O*": "C to 1 Co (×2); C to 1 Al and 1 Co (×2); O to 1 Al; O to 1 Al and 1 Co"}, "along_the_path": {"before": {"eV_against_the_top_on_the_structures_mesh": -0.21, "parting_Co1–O14_Å": 2.0, "bonded": "Co to 1 Al and 1 Co; C to 1 Co (×2); C to 1 Al and 1 Co (×2); O to 1 Al (×3)"}, "top": {"eV_against_the_top_on_the_structures_mesh": 0.0, "parting_Co1–O14_Å": 1.98, "bonded": "Co to 2 Al and 1 Co; C to 1 Co (×4); O to 2 Al; O to 1 Al (×2)"}, "after": {"eV_against_the_top_on_the_structures_mesh": -0.26, "parting_Co1–O14_Å": 1.93, "bonded": "Co to 2 Al and 2 Co; C to 1 Al and 2 Co; H to 1 Co; C to 1 Al and 1 Co; O to 1 Al (×3); C to 1 Co (×2)"}}, "at_the_top": {"bonds_to_the_slab_Å": {"Co1–Co(s)": [2.32], "Co1–Al(s)": [2.63, 2.97], "C2–Co(s)": [2.1], "C5–Co(s)": [2.01], "O6–Al(s)": [1.93, 2.31], "C7–Co(s)": [2.13], "C9–Co(s)": [2.05], "O14–Al(s)": [1.9], "O20–Al(s)": [1.99]}, "own_bonds_Å": {"C2–C5": 1.43, "C5–O6": 1.39, "C5–C7": 1.46, "C7–C9": 1.43, "C9–C10": 1.51, "Co1–O14": 1.98, "C9–O14": 1.42, "C15–C19": 1.49, "Co1–O20": 1.91, "C19–O20": 1.32, "C19–C21": 1.39, "C21–C23": 1.42, "C23–C24": 1.51, "Co1–O28": 1.93, "C23–O28": 1.27}, "bader_charge_e": -2.06, "bader_charges_e": {"Co1": 0.75, "C2": -0.18, "C5": 0.4, "O6": -1.31, "C7": -0.13, "C9": 0.34, "C10": 0.04, "O14": -1.28, "C15": 0.01, "C19": 0.62, "O20": -1.26, "C21": -0.04, "C23": 0.79, "C24": 0.02, "O28": -1.11}, "work_function_eV": {"clean": 5.01, "with_it": 3.85}, "d_band_centre_of_the_bonded_atoms_when_clean_eV": -0.72, "moment_of_the_cell_μB": 2.45, "largest_move_of_a_slab_atom_Å": 0.31, "wavenumbers_cm-1": "45i 41 60 71 75 81 112 132 144 145 156 164 183 193 199 228 250 262 279 292 302 310 313 334 396 422 430 444 478 522 536 569 593 637 646 661 741 767 786 817 875 905 929 934 942 997 1001 1007 1013 1015 1016 1071 1179 1209 1242 1257 1275 1344 1347 1349 1360 1404 1405 1410 1420 1422 1425 1426 1454 1489 1552 2905 2910 2950 2955 2960 2982 3007 3010 3013 3041 3050 3054 3113", "structure_Å": "Co1 0.00 0.00 1.91; C2 0.06 4.89 1.93; H3 -0.59 5.61 2.43; H4 1.11 4.98 2.22; C5 -0.45 3.57 1.72; O6 0.45 2.54 1.51; C7 -1.86 3.25 1.90; H8 -2.42 4.02 2.43; C9 -2.50 1.97 1.89; C10 -3.64 1.72 2.84; H11 -4.32 0.93 2.46; H12 -4.23 2.63 3.00; H13 -3.23 1.38 3.81; O14 -1.79 0.77 1.59; C15 3.24 -2.31 3.35; H16 4.06 -1.85 2.76; H17 3.59 -2.54 4.36; H18 2.98 -3.24 2.82; C19 2.05 -1.41 3.38; O20 1.58 -1.04 2.20; C21 1.49 -1.00 4.58; H22 1.99 -1.33 5.49; C23 0.34 -0.20 4.74; C24 -0.12 0.18 6.12; H25 -0.14 1.28 6.21; H26 -1.15 -0.17 6.27; H27 0.52 -0.23 6.91; O28 -0.38 0.24 3.78; Al(s) -0.26 1.70 -0.08; Al(s) 1.99 -1.52 0.31; Co(s) -0.27 -0.76 -0.26; Co(s) -0.39 4.47 -0.07; Al(s) 1.97 3.35 -0.02; Co(s) -2.73 2.77 0.02; Al(s) -2.62 0.13 0.02"}}, "notes": ["Whatever has over nine atoms other than H is in a wider cell than the rest. Each energy is taken against its own cell's clean slab."], "doubts": ["Some of these results are doubtful; see the notes after them."], "notes_on_the_results": {"doubts": ["Co(CH3C(O)CHC(CH2)O)(acac)* had the program's warning on its electronic state: unconfirmed nonmagnetic state.", "Co(acac)* has a moment, but r²SCAN+rVV10 would make the whole slab a magnet. So that method ran without spin, and its energy includes rev-vdW-DF2's change with spin, of -0.55 eV.", "Co(acac)* had the program's warning on its electronic state: lower energy magnetic state.", "The top has a moment, but r²SCAN+rVV10 would make the whole slab a magnet. So that method ran without spin, and its energy includes rev-vdW-DF2's change with spin, of -0.22 eV."]}, "run_times": ["a search for a fragment's poses with the learned potential PET-MAD (140 atoms): 1,532 s on 16 vCPUs (AMD EPYC).", "a search for a step's saddles with the learned potential PET-MAD, 3 runs (140 atoms): 2,466 to 3,179 s each on 16 vCPUs (AMD EPYC, Intel Xeon).", "rev-vdW-DF2 search for a saddle and its ends in our DFT code, with the learned potential PET-MAD choosing the steps, 4 runs (140 atoms): 2,915 to 20,015 s each on 16 vCPUs (AMD EPYC, Intel Xeon).", "rev-vdW-DF2 relaxation of a slab in our DFT code (112 atoms): 90 s on 16 vCPUs (AMD EPYC).", "rev-vdW-DF2 single point on a slab in our DFT code, with a search for lower electronic states, 4 runs (112 to 140 atoms): 39 to 1,144 s each on 16 vCPUs (AMD EPYC).", "r²SCAN+rVV10 single point on a slab in our DFT code, with a search for lower electronic states, 2 runs (112 to 140 atoms): 229 to 1,350 s each on 16 vCPUs (AMD EPYC, Intel Xeon).", "optB88-vdW single point on a slab in our DFT code, with a search for lower electronic states, 2 runs (112 to 140 atoms): 59 to 1,138 s each on 16 vCPUs (AMD EPYC).", "RPBE single point on a slab in our DFT code, with a search for lower electronic states, 2 runs (112 to 140 atoms): 37 to 2,365 s each on 16 vCPUs (AMD EPYC, Intel Xeon).", "searches for saddles and their ends with a learned potential, and not DFT (140 atoms): 34 s on one shared H100.", "rev-vdW-DF2 force constants of an adsorbate by finite differences in our DFT code, 5 runs (140 atoms): 1,879 to 5,237 s each on 16 vCPUs (AMD EPYC, Intel Xeon)."]}